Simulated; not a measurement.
{"formula": "SrMnF4", "space_group": "I4_1/a", "property": "band gap", "method": {"name": "HSE06, without phonons or spin–orbit coupling", "program": "dft", "known_error": "We have no test on such salts of divalent manganese, and in our tests on ten ionic halides without moments, to which it gave 4 to 6 eV, HSE06 was 1.1 to 2.6 eV narrower than the measured band gap."}, "notes": ["Excitations within a partly filled d shell can absorb light far below this gap.", "Coordinates of k are in the reciprocal axes of the conventional cell.", "The remaining notes are on the crystal's structure and ground state.", "r²SCAN+U can choose the wrong magnetic order, or give one to a crystal that really has none."], "structure": {"origin_choice": 2, "cell": {"a": 5.546, "c": 11.447}, "sites": [["Sr", "4a", 0, 0.25, 0.125], ["Mn", "4b", 0, 0.25, 0.625], ["F", "16f", 0.1912, 0.004, 0.7203]], "relaxed_in": "r²SCAN+U (U = 1.7 eV on Mn)", "starting_structure": "a calculated one from the Alexandria database"}, "values": {"band_gap_eV": 5.81, "gap_type": "indirect", "valence_top_at": "zone-boundary point k = (0, 0, 1)", "conduction_bottom_at": "Γ", "least_direct_gap_eV": 5.85, "least_direct_gap_at": "Γ", "sizes_of_the_largest_moments_within_atomic_spheres_μB": {"Mn": 4.19}}, "ground_state": {"method": "r²SCAN+U", "program": "dft", "energy_above_hull_meV_per_atom": 30, "band_gap_eV": 4.68, "magnetic_order": "antiferromagnetic"}, "run_times": {"this_property": ["HSE06 single point with band energies (12 atoms, 32 k-points, bands at 2 k-points, spin-polarised): 32 s on 16 vCPUs (AMD EPYC)."]}}